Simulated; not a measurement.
{"formula": "Mg2Si", "space_group": "Pnma", "property": "Seebeck coefficient against doping and temperature", "of": {"carriers": "holes"}, "method": {"name": "Boltzmann equation at a constant relaxation time, on r²SCAN's bands with spin–orbit coupling", "program": "The DFT code and BoltzTraP2 26.3.1", "known_error": "In our tests on six undoped semimetals at 300 K, it had the wrong sign in four, and missed the measured coefficients by 9 to 177 μV/K. In later tests with the DFT code on ScAs and WSi₂, whose bands overlap by over 1 eV, it had the right signs, and missed their small coefficients by up to 7 μV/K. Our only test on a doped crystal whose bands overlap by over 0.1 eV in r²SCAN was Cu₃SbSe₄, which is really a semiconductor, and there it missed measured coefficients by up to 340 μV/K."}, "notes": ["Each mass is that of one parabolic band with as many holes and the same conductivity or Seebeck coefficient. Those are of the holes alone, and count the undoped crystal's own among them.", "The values without an axis are for grains of all orientations side by side.", "While one sign of carrier conducts, the coefficient depends on how the relaxation time changes with energy, and not on its length. The second set of values has scattering in proportion to the density of states, which in doped crystals missed measurements by more, nearly always falling short, and sometimes had the wrong sign. Among undoped semimetals it had the measured sign in CoSi, NbP, NbAs, TaAs and ScAs, but on r²SCAN's bands not in Fe₂VAl.", "Doping only moves the Fermi level in the static crystal's bands, which is crude at 10²¹ per cm³. Phonon drag and polarons are left out, and whether the crystal can be so doped or so heated isn't calculated."], "caution": "Some of these results are doubtful; see the notes after them.", "values": {"net_doping_per_cm3": [1e+18, 1e+19, 1e+20, 1e+21], "seebeck_coefficient_microvolt_per_K": {"300 K": [7, 7, 9, 15], "600 K": [10, 10, 13, 28], "900 K": [10, 10, 14, 35]}, "seebeck_coefficient_with_scattering_by_density_of_states_microvolt_per_K": {"300 K": [-9, -9, -11, -1], "600 K": [-13, -13, -13, -3], "900 K": [-14, -14, -14, -5]}, "seebeck_coefficient_by_axis_microvolt_per_K": {"a": {"300 K": [-3, -3, -1, 8], "600 K": [-6, -5, -4, 11], "900 K": [-7, -7, -5, 13]}, "b": {"300 K": [20, 20, 22, 25], "600 K": [33, 34, 36, 45], "900 K": [38, 38, 42, 58]}, "c": {"300 K": [5, 5, 7, 9], "600 K": [1, 1, 4, 19], "900 K": [-4, -4, 0, 25]}}, "conductivity_over_relaxation_time_1e18_per_ohm_m_s": {"300 K": [100, 100, 100, 120], "600 K": [100, 100, 110, 130], "900 K": [110, 110, 110, 130]}, "conductivity_over_relaxation_time_by_axis_1e18_per_ohm_m_s": {"a": {"300 K": [120, 120, 120, 130], "600 K": [130, 130, 130, 130], "900 K": [130, 130, 130, 140]}, "b": {"300 K": [100, 110, 110, 160], "600 K": [110, 110, 120, 160], "900 K": [120, 120, 120, 170]}, "c": {"300 K": [71, 71, 72, 82], "600 K": [75, 75, 75, 84], "900 K": [81, 81, 81, 87]}}, "undoped_seebeck_coefficient_microvolt_per_K": {"300 K": 7, "600 K": 10, "900 K": 10}, "undoped_seebeck_coefficient_with_scattering_by_density_of_states_microvolt_per_K": {"300 K": -9, "600 K": -13, "900 K": -14}, "undoped_seebeck_coefficient_by_axis_microvolt_per_K": {"a": {"300 K": -3, "600 K": -6, "900 K": -7}, "b": {"300 K": 20, "600 K": 33, "900 K": 38}, "c": {"300 K": 5, "600 K": 1, "900 K": -4}}, "undoped_conductivity_over_relaxation_time_1e18_per_ohm_m_s": {"300 K": 100, "600 K": 100, "900 K": 110}, "undoped_conductivity_over_relaxation_time_by_axis_1e18_per_ohm_m_s": {"a": {"300 K": 120, "600 K": 130, "900 K": 130}, "b": {"300 K": 100, "600 K": 110, "900 K": 120}, "c": {"300 K": 71, "600 K": 75, "900 K": 81}}, "undoped_carriers_of_each_sign_per_cm3": {"300 K": 6e+20, "600 K": 6.4e+20, "900 K": 7.1e+20}, "fermi_level_below_the_valence_band_top_eV": {"300 K": [0.3, 0.3, 0.32, 0.43], "600 K": [0.3, 0.3, 0.31, 0.43], "900 K": [0.29, 0.29, 0.3, 0.42]}, "conductivity_mass_in_electron_masses": {"300 K": [0.43, 0.43, 0.43, 0.48], "600 K": [0.44, 0.44, 0.45, 0.49], "900 K": [0.46, 0.46, 0.46, 0.49]}, "seebeck_mass_in_electron_masses": {"300 K": [1.1, 1.1, 1.1, 1.4], "600 K": [1.2, 1.2, 1.2, 1.4], "900 K": [1.2, 1.2, 1.3, 1.4]}, "highest_power_factor_over_relaxation_time_1e10_W_per_m_K2_s": {"300 K": 3.0, "600 K": 9.8, "900 K": 16}, "doping_at_that_power_factor_per_cm3": {"300 K": 1e+21, "600 K": 1e+21, "900 K": 1e+21}, "seebeck_coefficient_at_that_power_factor_microvolt_per_K": {"300 K": 15, "600 K": 28, "900 K": 35}, "overlap_of_these_bands_eV": 0.92}, "structure": {"cell": {"a": 6.993, "b": 4.197, "c": 7.99}, "sites": [["Mg", "4c", 0.0318, 0.25, 0.166], ["Mg", "4c", 0.1402, 0.25, 0.5613], ["Si", "4c", 0.253, 0.25, 0.876]], "relaxed_in": "r²SCAN", "starting_structure": "a calculated one from the Open Quantum Materials Database"}, "ground_state": {"method": "r²SCAN", "program": "dft", "energy_above_hull_meV_per_atom": 89, "magnetic_order": "none"}, "notes_on_the_results": {"notes": ["The undoped crystal's own electrons and holes change the coefficient by 10 μV/K or more up to 10²¹ per cm³ at 300 K, up to 10²¹ at 600 K and up to 10²¹ at 900 K, and the second set's often at heavier doping and lower temperature too. Those values hang on the overlap, and on giving electrons and holes the same relaxation time. r²SCAN can close a real gap.", "The bands have an overlap of 0.92 eV, against an overlap of 0.93 eV without spin–orbit coupling. A narrow gap or an overlap can change much with the method, and these results with it.", "Within 0.3 eV of their top, the valence bands have maxima at Γ (one valley) and at a point near k = (0, 0, 0.29) (2 valleys, 0.14 eV lower). Here k is in the reciprocal axes of the conventional cell. Valleys with a barrier of under 15 meV between them count as one.", "BoltzTraP2 interpolated the bands from 761 k-points that symmetry leaves distinct, and misses further points in and around the overlap by about 10 meV.", "If the real crystal has a gap, even HSE06 may leave it too narrow or closed, since the structure was relaxed without one, which can move the bonds that set it.", "The undoped values hang on the overlap, and the coefficient above all on the assumption that electrons and holes have the same relaxation time. At 300, 600 and 900 K the two sets disagree even in its sign, so the bands alone don't settle it.", "The highest power factor is sought among the dopings of 10¹⁷ to 10²¹ per cm³ that give the coefficient the carriers' own sign, and leave the Fermi level within 0.5 eV of the overlap. At 300, 600 and 900 K it is still rising at one of those limits. At 300, 600 and 900 K its coefficient is under 100 μV/K in size, so the carriers' own conduction of heat would leave a poor thermoelectric.", "The remaining notes are on the crystal's structure and ground state.", "The crystal lies 89 meV per atom above another structure of this formula, a measured one (COD 1537740) in space group Fm-3m."]}, "run_times": {"this_property": ["r²SCAN+SOC single point with band energies, 4 runs (12 atoms, 224 k-points): from 31 s (bands at 40 k-points) to 41 s (bands at 244 k-points) on 16 vCPUs, summing to 2.5 min.", "BoltzTraP2, band interpolation and Boltzmann transport (12 atoms, 12 bands, 761 irreducible k-points): 17 s on 4 vCPUs (Intel Xeon).", "BoltzTraP2, band interpolation and search for valleys (12 atoms, 12 bands, 761 irreducible k-points): 18 s on 4 vCPUs (Intel Xeon).", "Together these used 43 vCPU-minutes."]}}